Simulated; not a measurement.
{"formula": "Gd2PCl2", "space_group": "P-3m1", "property": "electric field gradients and quadrupole couplings", "method": {"name": "r²SCAN+rVV10", "program": "dft", "known_error": "In our tests on 74 crystals, none a known magnet or with a U, 83 quadrupole couplings lay typically 10% from the measured ones, but small ones can be far off, and in four salts with nearly degenerate d orbitals Fe's Mössbauer splittings were mostly 1.6 to 3 times too large."}, "notes": ["The gradients are for atoms at rest. Vzz is the tensor's principal value of largest size. A coupling is the size of eQVzz/h, for the isotope's tabulated quadrupole moment Q (Stone, IAEA, INDC(NDS)-0833, 2021).", "Spin–orbit coupling is left out, which can move the gradients at and beside Gd. In our tests it moved some heavy elements' by next to nothing, and Bi's in Bi₂Se₃ by over half.", "The gradient at Gd is less sure than the known error says: in our tests on three metals, Gd's was 0.4 to 1.6 times the measured one.", "The gradients are those of the magnetic state, whose order, uneven filling of the orbitals or slight distortion can give a site a gradient or an asymmetry that the structure's symmetry forbids. Where it makes a site's atoms differ, the largest is given. An NQR line leaves out the hyperfine field of that order, which would split it.", "The remaining notes are on the crystal's structure and ground state.", "Without a U, r²SCAN+rVV10 can turn an insulating oxide or halide with moments into a metal."], "caution": "Some of these results are doubtful; see the notes after them.", "values": {"sites": {"Gd": {"Vzz_1e21_V_per_m2": 1.93, "asymmetry": 0.22, "isotope": "155Gd", "quadrupole_coupling_size_MHz": 59.2, "highest_NQR_line_MHz": 29.8}, "P": {"Vzz_1e21_V_per_m2": 0.36, "asymmetry": 0.33}, "Cl": {"Vzz_1e21_V_per_m2": -1.17, "asymmetry": 0.06, "Vzz_axis": "along c", "isotope": "35Cl", "quadrupole_coupling_size_MHz": 2.3, "highest_NQR_line_MHz": 1.15}}}, "structure": {"cell": {"a": 3.978, "c": 9.257}, "sites": [["Gd", "2d", "1/3", "2/3", 0.169], ["P", "1a", 0, 0, 0], ["Cl", "2d", "1/3", "2/3", 0.6547]], "relaxed_in": "r²SCAN+rVV10", "starting_structure": "a calculated one from the Alexandria database"}, "ground_state": {"method": "r²SCAN+rVV10", "program": "dft", "energy_above_hull_meV_per_atom": 0, "magnetic_order": "antiferromagnetic"}, "notes_on_the_results": {"notes": ["By Löwdin's projections, Cl's p orbital along the axis of Vzz holds 1.82 electrons, and the two across it 1.80 each on average. These counts move charge from anions to cations, so they compare only between sites with like neighbours, and to about 0.03 electron. In our tests an imbalance of under 0.2 electron followed the gradient poorly.", "At Gd and P, a coarser mesh of k-points may change the gradient by up to a quarter, or by 0.04 × 10²¹ V/m² where it is small.", "The remaining notes are on the crystal's structure and ground state.", "r²SCAN+rVV10 can choose the wrong magnetic order in a metal."]}, "run_times": {"this_property": ["r²SCAN+rVV10 single point with electric field gradients, 2 runs (10 atoms, spin-polarised): 94 s (768 k-points) and 2.0 min (1,620 k-points) on 16 vCPUs (Intel Xeon).", "r²SCAN+rVV10 single point (10 atoms, 576 k-points, spin-polarised): 86 s on 16 vCPUs (Intel Xeon).", "Together these used 81 vCPU-minutes."]}}